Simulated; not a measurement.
{"formula": "V2PdPt5", "space_group": "Pbam", "property": "plasma frequency and Fermi velocity", "method": {"name": "r²SCAN", "program": "The DFT code and BoltzTraP2 26.3.1", "known_error": "In our tests on 28 metals, its plasma frequencies missed the measured ones by 13% in the median and were mostly too high, most of all in the magnets Fe and FeSn, at 1.7 and 2.6 times the measured."}, "notes": ["BoltzTraP2 interpolated the bands from 7191 irreducible k-points. The sums over the Fermi surface are at 300 K, without spin–orbit coupling. The plasma frequency is Drude's, unscreened. All electrons are taken to have one mean free path λ, which isn't calculated. Correlations that make electrons heavier are left out.", "These are the figures of the magnetic order that is given, and can change much with that order.", "The remaining notes are on the crystal's structure and ground state.", "r²SCAN can give a metal moments that are too large, or that the real one lacks, and can choose the wrong order."], "structure": {"cell": {"a": 5.505, "b": 11.012, "c": 3.896}, "sites": [["V", "4g", 0.2485, 0.3746, 0], ["Pd", "2b", 0, 0, 0.5], ["Pt", "2d", 0, 0.5, 0.5], ["Pt", "4g", 0.2506, 0.1246, 0], ["Pt", "4h", 0.0008, 0.2502, 0.5]], "relaxed_in": "r²SCAN", "starting_structure": "a calculated one from the Alexandria database"}, "values": {"plasma_frequency_eV": 3.91, "rms_fermi_velocity_1e5_m_per_s": 3.1, "resistivity_times_mean_free_path_1e-16_ohm_m2": 11.5, "lowest_plasma_frequency_eV": 3.78, "highest_plasma_frequency_eV": 3.97, "resistivity_times_mean_free_path_along_best_axis_1e-16_ohm_m2": 10.9, "resistivity_times_mean_free_path_along_worst_axis_1e-16_ohm_m2": 12.5, "spin_polarisation_of_current_percent": 36}, "ground_state": {"method": "r²SCAN", "program": "dft", "energy_above_hull_meV_per_atom": 7, "magnetic_order": "ferromagnetic"}, "notes_on_the_results": {"notes": ["The plasma frequency is 3.97 eV along c, 3.96 along a and 3.78 along b, with a root mean square of 3.91.", "The resistivity times λ is 10.9 × 10⁻¹⁶ Ω m² along c, 11.2 along a and 12.5 along b, with a harmonic mean of 11.5.", "The mean plasma frequency is 3.22 eV for the majority spin and 2.22 eV for the minority spin, which add in squares. In these sums the two spins have 0.72 and 0.18 states per eV and atom, with root-mean-square velocities of 2.85 and 3.98 × 10⁵ m/s. With one relaxation time, the current's spin polarisation is 36%, in favour of the majority spin."]}, "run_times": {"this_property": ["r²SCAN single point with band energies, 53 runs (16 atoms, 378 k-points, spin-polarised): from 50 s (bands at 287 k-points) to 3.0 min (bands at 265 k-points) on 16 vCPUs, summing to 84 min.", "BoltzTraP2, band interpolation and Boltzmann transport, 5 runs (16 atoms): from 6 s (29 bands, 64 irreducible k-points) to 53 s (31 bands, 2,652 irreducible k-points) on 4 vCPUs (AMD EPYC), summing to 88 s.", "BoltzTraP2, band interpolation and Boltzmann transport (16 atoms, 31 bands, 7,191 irreducible k-points): 3.5 min on 32 vCPUs (Intel Xeon).", "Together these used 24 vCPU-hours."]}}